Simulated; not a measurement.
{"formula": "Sb2TeS2", "space_group": "R3m", "property": "surface energy and band edges", "of": {"face": "(0 1 -1 11)", "terminations": ["S, with Sb (out of SbTe) at 0.40 Å and S at 1.06 Å beneath it as cut", "Te (out of SbTe), with Sb at 0.74 Å beneath it as cut"]}, "method": {"name": "r²SCAN+rVV10 on a slab", "program": "dft"}, "notes": ["The cut isn't flat, but goes round some atoms.", "The cut breaks 4.7 Sb–S (2.70 to 2.93 Å) and 1.6 Sb–Te (2.94 Å) bonds per nm², for the two new faces together.", "The slab's two sides differ, so its energy and stress are their means, and any pair of numbers is in the order of the terminations.", "The slab is bare and stoichiometric. A learned potential (PET-OMat) chose its cut.", "The values leave out spin–orbit coupling.", "The remaining notes are on the crystal's structure and ground state.", "Without spin–orbit coupling, a narrow gap in r²SCAN+rVV10 of a compound of Sb, Te, Hg or Tl can be too wide as well as too narrow.", "With spin–orbit coupling a gap in r²SCAN+rVV10 is usually too narrow, so it needn't be nearer the real one than the gap without."], "caution": "Some of these results are doubtful; see the notes after them.", "values": {"mean_surface_energy_J_per_m2": null, "ionisation_energy_eV": null, "electron_affinity_eV": null}, "structure": {"cell": {"a": 4.026, "c": 28.719}, "sites": [["Sb", "3a", 0, 0, 0], ["Sb", "3a", 0, 0, 0.2121], ["Te", "3a", 0, 0, 0.3958], ["S", "3a", 0, 0, 0.6048], ["S", "3a", 0, 0, 0.8312]], "relaxed_in": "r²SCAN+rVV10", "starting_structure": "a calculated one from the Alexandria database", "slab": {"atoms": 45, "thickness_A": 18.8, "surface_cell": {"a": 4.03, "b": 16.1, "gamma": 82.8}}}, "ground_state": {"method": "r²SCAN+rVV10", "program": "dft", "energy_above_hull_meV_per_atom": 44, "magnetic_order": "none"}, "notes_on_the_results": {"notes": ["As cut, the slab has an electric field inside, from a polar cut or from charge that passes between its sides, and it wasn't relaxed. Another termination of this face needn't have one. Such a field tilts a slab's levels, and makes its energy depend on its thickness. So its figures are unreliable, and none is given as a value."], "on_the_method": {"known_error": "None applies, since it gives no value."}}, "run_times": {"this_property": ["The learned potential PET-OMat, first guess at the structure, which DFT may not use (5 atoms): 7 s on 4 vCPUs (Intel Xeon).", "The learned potential PET-OMat, screening and relaxations of candidate slabs, 3 runs (at most 128 atoms): from 56 s (1 face) to 2.3 min (13 faces) on 16 vCPUs, summing to 4.6 min.", "r²SCAN+rVV10 single point, 2 runs: 24 s (15 atoms, 49 k-points, cell with vacuum) and 53 s (5 atoms, 1,372 k-points) on 4 vCPUs (Intel Xeon).", "r²SCAN+rVV10 single point, 3 runs (cell with vacuum): from 9 s (15 atoms, 196 k-points) to 93 s (45 atoms, 14 k-points) on 16 vCPUs, summing to 2.5 min.", "r²SCAN+rVV10 single point, 3 runs (5 atoms): from 12 s (196 k-points) to 26 s (294 k-points) on 4 vCPUs (Intel Xeon), summing to 60 s.", "r²SCAN+rVV10 single point with band energies, 2 runs (5 atoms, bands at 1 k-point): 8 s (147 k-points) and 8 s (121 k-points) on 4 vCPUs (Intel Xeon).", "HSE06 single point with band energies (5 atoms, 121 k-points, bands at 6 k-points): 46 s on 16 vCPUs (Intel Xeon).", "Together these used 2.3 vCPU-hours.", "These runs were for 3 cuts of its faces together."]}}